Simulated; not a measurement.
{"formula": "Sc4IrBi", "space_group": "P2_1/m", "property": "orbital make-up of the electronic states", "method": {"name": "r²SCAN, with Löwdin's projections of the states", "program": "our DFT code", "known_error": "In our tests on 61 crystals, our DFT code and VASP agreed within 0.05 eV on a centre and 1 point on a share nine times in ten, but another choice of orbitals often changes a share by 10 to 60% of itself, and typically moves a centre by 0.1 eV, or by 0.3 for an early metal's d and 0.7 for a metal's p."}, "notes": ["Our DFT code projects the states on free atoms' orbitals, made orthogonal by Löwdin's method, and our own script averages over energy, so counts and shares are approximate.", "A shell's centre is the mean energy of the middle 80% of its filled states, over all its element's atoms, and its marks are the means around their 10% and 90% points. Its count includes its share of the bonds, so a formally empty shell has one too.", "Energies are from the Fermi level, and states are counted down to −12 eV, or −17 for Sc 3d, Bi 6s and Bi 6p. A shell may have gaps between its marks, so its centre is a mean and needn't be a level. Weight in a distant band can pull a mark far out, and the centre too.", "Densities of states are of both spins, and are converged to about 5%, except beside narrow peaks and in dips. Those at the Fermi level are averaged over about 0.1 eV, so beside a steep edge they take in its tail.", "The rest of the states lies in shells that aren't named, such as most elements' outer s, or in no orbital, as between the atoms. Most metals' empty p shells aren't projected on, so their neighbours' counts and shares take in part of that weight.", "The d shell of Sc is wide enough to take in part of the neighbours' states, so its weight in the filled states and at the Fermi level can be too high.", "These states are calculated without spin–orbit coupling, which would split Bi 6p and Ir 5d."], "caution": "The crystal's structure or ground state is in some doubt; see the notes after the results.", "structure": {"cell": {"a": 5.449, "b": 6.091, "c": 8.132, "beta": 99.04}, "sites": [["Sc", "2e", 0.139, 0.25, 0.0504], ["Sc", "2e", 0.803, 0.25, 0.6695], ["Sc", "4f", 0.3292, 0.5067, 0.7551], ["Ir", "2e", 0.6413, 0.25, 0.9638], ["Bi", "2e", 0.2296, 0.25, 0.4251]], "relaxed_in": "r²SCAN", "starting_structure": "a calculated one from the Alexandria database"}, "values": {"filled_shells": {"Sc 3d": {"electrons_per_atom": 1.9, "centre_eV": -1.87, "lower_mark_eV": -4.1, "upper_mark_eV": -0.2}, "Ir 5d": {"electrons_per_atom": 8.1, "centre_eV": -3.17, "lower_mark_eV": -3.9, "upper_mark_eV": -2.2}, "Bi 6s": {"electrons_per_atom": 1.7, "centre_eV": -11.62, "lower_mark_eV": -12.0, "upper_mark_eV": -9.7}, "Bi 6p": {"electrons_per_atom": 4.0, "centre_eV": -3.27, "lower_mark_eV": -4.7, "upper_mark_eV": -1.6}}, "states_at_the_fermi_level_per_eV_per_atom": 0.76, "mean_states_per_eV_per_atom_in_ranges_from_the_fermi_level": {"−1.5 to 0 eV": 0.6, "−0.3 to 0 eV": 0.7, "0 to 0.3 eV": 0.82, "0 to 1.5 eV": 1.19}, "shares_at_the_fermi_level_percent": {"Sc 3d": 75, "Ir 5d": 5, "Bi 6p": 2, "the rest": 17}, "states_at_the_fermi_level_per_eV_per_atom_of_its_element": {"Sc 3d": 0.86, "Ir 5d": 0.22, "Bi 6s": 0.02, "Bi 6p": 0.11}}, "ground_state": {"method": "r²SCAN", "program": "our DFT code", "energy_above_hull_meV_per_atom": 83, "magnetic_order": "ferromagnetic", "kind_of_order_is_decided_in_this_method": false}, "notes_on_the_results": {"notes": ["Within 1.5 eV of the Fermi level the density of states, per eV and atom and averaged over about 0.1 eV, is highest (1.53) at +1.20 eV. Within 1.5 eV of the Fermi level it is lowest (0.39) at the lower end of that range.", "The remaining notes are on the crystal's structure and ground state.", "The magnetic order is undecided, since the lowest states are too close to rank with confidence. DFT often gives a metal weak moments that the real one lacks, so this one's may not be real."]}, "run_times": {"this_property": ["Our DFT code, r²SCAN single point with density of states (12 atoms, 210 k-points, 1,056-point k-mesh for the density of states, spin-polarised): 1.8 min on 16 vCPUs (AMD EPYC)."]}}